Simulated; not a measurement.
{"formula": "ZnFeF4", "space_group": "Cmmm", "property": "surface energy and band edges", "of": {"face": "(0 1 0)", "termination": "F, with ZnFeF2 at 1.31 Å beneath it as cut"}, "method": {"name": "r²SCAN+U (U = 2.5 eV on Fe) on a slab, with HSE06 for the band edges that are marked so", "program": "dft", "known_error": "Magnets with a gap are untested, and on ten faces of other crystals ionisation energies were on average 0.8 eV too low in r²SCAN and 0.4 eV off in HSE06, and up to 1.7 and 1.1 too low. No slab in those tests had a U."}, "notes": ["The slab was started in the crystal's magnetic order, and no other was tried at the face.", "The moments are sizes, for each element's outermost atoms, however deep those lie. Each is within a sphere whose radius is about 0.4 of its atom's shortest bond, so a change in that bond at the face changes the value by that alone.", "The cut breaks 9.3 Fe–F (2.02 Å) bonds per nm², for the two new faces together.", "The slab is bare and stoichiometric. A learned potential (PET-OMat) chose its cut and starting positions, from which r²SCAN+U relaxed it, with its middle held. A reconstruction may have been missed.", "The remaining notes are on the crystal's structure and ground state.", "In our tests on five chlorides and bromides, the gap in r²SCAN with a U was up to 1.5 eV too narrow. We have tested no fluoride, whose gap may be several eV too narrow.", "r²SCAN+U can choose the wrong magnetic order, or give one to a crystal that really has none."], "caution": "Some of these results are doubtful; see the notes after them.", "values": {"surface_energy_J_per_m2": 0.64, "ionisation_energy_eV": 5.69, "electron_affinity_eV": 3.52, "ionisation_energy_hse06_eV": 5.91, "electron_affinity_hse06_eV": 3.07, "gap_at_face_eV": 2.17, "tensile_surface_stress_averaged_over_directions_N_per_m": 0.6, "outer_atoms_move_out_from_slab_middle_A": {"F": -0.04}, "moment_within_spheres_of_topmost_atoms_μB": {"Fe": 3.42}, "their_moment_within_spheres_in_the_crystal_μB": {"Fe": 3.47}}, "structure": {"cell": {"a": 6.653, "b": 6.655, "c": 3.219}, "sites": [["Zn", "2a", 0, 0, 0], ["Fe", "2c", 0.5, 0, 0.5], ["F", "4g", 0.2972, 0, 0], ["F", "4j", 0, 0.1962, 0.5]], "relaxed_in": "r²SCAN+U (U = 2.5 eV on Fe)", "starting_structure": "a calculated one from the Alexandria database", "slab": {"atoms": 36, "thickness_A": 20.0, "surface_cell": {"a": 3.22, "b": 6.65, "gamma": 90.0}}}, "ground_state": {"method": "r²SCAN+U", "program": "dft", "energy_above_hull_meV_per_atom": 7, "magnetic_order": "antiferromagnetic"}, "notes_on_the_results": {"notes": ["Those differ slightly, which adds to the error of any difference between the runs, and can by itself fail a check.", "In HSE06 the crystal and the slab may have their open shells in different states, so its band edges are less sure.", "In the slab's middle, the orbitals that have a U started from the crystal's own filling. Near its faces they went on from a thinner slab's, which had started from that too. The free atoms were slightly shaken. Some or all of the outer Fe ions ended in another filling than the crystal's. The outer ions' other fillings weren't searched, and one may lie lower."]}, "run_times": {"this_property": ["The learned potential PET-OMat, first guess at the structure, which DFT may not use (12 atoms): 9 s on 4 vCPUs (AMD EPYC).", "The learned potential PET-OMat, screening and relaxations of candidate slabs, 3 runs (at most 96 atoms): from 31 s (1 face) to 5.4 min (13 faces) on 16 vCPUs (AMD EPYC), summing to 7.5 min.", "r²SCAN+U relaxation in a fixed cell, 3 runs (spin-polarised, cell with vacuum): from 5.2 min (24 atoms, 15 k-points, 6 steps) to 18 min (36 atoms, 10 k-points, 7 steps) on 16 vCPUs (AMD EPYC), summing to 37 min.", "r²SCAN+U single point, 4 runs (spin-polarised): from 9 s (12 atoms, 112 k-points) to 37 s (24 atoms, 8 k-points, cell with vacuum) on 4 vCPUs, summing to 65 s.", "r²SCAN+U single point, 5 runs (spin-polarised, cell with vacuum): from 24 s (24 atoms, 28 k-points) to 84 s (60 atoms, 21 k-points) on 16 vCPUs (AMD EPYC), summing to 4.0 min.", "r²SCAN+U relaxation in a fixed cell, 6 runs (spin-polarised): from 29 s (12 atoms, 112 k-points, 5 steps) to 3.4 min (24 atoms, 15 k-points, cell with vacuum, 15 steps) on 16 vCPUs (AMD EPYC), summing to 10 min.", "r²SCAN+U single point, 3 runs (spin-polarised, cell with vacuum): from 51 s (24 atoms, 28 k-points) to 9.2 min (60 atoms, 21 k-points) on 16 vCPUs (AMD EPYC), summing to 12 min.", "r²SCAN+U single point (24 atoms, 8 k-points, spin-polarised, cell with vacuum): 89 s on 4 vCPUs (Intel Xeon).", "r²SCAN+U single point with band energies (36 atoms, 28 k-points, bands at 38 k-points, spin-polarised, cell with vacuum): 3.0 min on 16 vCPUs (AMD EPYC).", "HSE06 single point with band energies (12 atoms, 72 k-points, bands at 1 k-point, spin-polarised): 14 s on 16 vCPUs (AMD EPYC).", "r²SCAN+U single point with band energies (12 atoms, 72 k-points, bands at 1 k-point, spin-polarised): 8 s on 4 vCPUs (AMD EPYC).", "r²SCAN+U single point with band energies, 2 runs (spin-polarised, cell with vacuum): 81 s (36 atoms, 28 k-points, bands at 38 k-points) and 2.6 min (60 atoms, 21 k-points, bands at 29 k-points) on 16 vCPUs (AMD EPYC).", "HSE06 single point, with its SCF unconverged, 2 runs (24 atoms, 8 k-points, spin-polarised, cell with vacuum): 90 s to 1.9 min each on 16 vCPUs (AMD EPYC).", "HSE06 single point, 3 runs (8 k-points, spin-polarised, cell with vacuum): from 10 min (24 atoms) to 40 min (36 atoms) on 16 vCPUs (AMD EPYC), summing to 62 min.", "r²SCAN+U relaxation in a fixed cell, with its SCF unconverged (36 atoms, 10 k-points, spin-polarised, cell with vacuum): 3.9 min on 16 vCPUs (AMD EPYC).", "Together these used 39 vCPU-hours.", "These runs were for 3 cuts of its faces together."]}}